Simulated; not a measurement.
{"formula": "Ba2CrZrO6", "space_group": "I4/mmm", "property": "band gap and magnetic moments under pressure", "method": {"name": "r²SCAN+U (U = 1 eV on Cr), from cells of slightly less and more volume with the shape and atoms relaxed, at 0 K", "program": "dft", "known_error": "In our tests of r²SCAN on nine mostly stiff crystals without moments, the gap's dE/d ln V was on average 1.0 eV from the measured one and its dE/dP 7 meV per GPa, though a soft crystal's error per GPa can be many times that, and those tests say nothing of a magnet's slopes."}, "notes": ["The remaining notes are on the crystal's structure and ground state.", "r²SCAN+U can choose the wrong magnetic order, or give one to a crystal that really has none.", "With a U, an order of the d orbitals can distort a crystal far more than it really does."], "caution": "Some of these results are doubtful; see the notes after them.", "values": {"gap_slope_with_pressure_meV_per_GPa": -0.6, "gap_slope_with_log_volume_eV": 0.1, "least_direct_gap_slope_with_log_volume_eV": 0.1, "log_moment_slope_with_log_volume": 0.6, "hydrostatic_bulk_modulus_GPa": 170}, "structure": {"cell": {"a": 5.701, "c": 8.201}, "sites": [["Ba", "4d", 0, 0.5, 0.25], ["Cr", "2a", 0, 0, 0], ["Zr", "2b", 0, 0, 0.5], ["O", "4e", 0, 0, 0.2454], ["O", "8h", 0.2379, 0.2379, 0]], "relaxed_in": "r²SCAN+U (U = 1 eV on Cr)", "starting_structure": "a calculated one from the Alexandria database"}, "ground_state": {"method": "r²SCAN+U", "program": "dft", "energy_above_hull_meV_per_atom": 46, "band_gap_eV": 0.32, "magnetic_order": "antiferromagnetic"}, "notes_on_the_results": {"notes": ["With 1% less and more volume (steps of 0.01 in ln V), and the shape and atoms relaxed, in the same magnetic order, the pressure changes by +1.74 and −1.66 GPa, which is a bulk modulus of 170 GPa. Each 1% of volume changes a by 0.31% and c by 0.37%.", "The r²SCAN+U gap changes by −2 meV when squeezed and by 0 meV when stretched, so dE/d ln V is 0.10 eV and dE/dP is −0.6 meV per GPa. The two sides differ, so that slope is rough.", "The gap stays direct, so the least direct gap has nearly the same slope.", "The integral of the spin density's size, which is 0.24 μB per atom, changes by −0.59% when squeezed and by +0.61% when stretched, so d ln m/d ln V is 0.60.", "A slope of under 1 eV in the volume is within the method's error, so even its sign is unsure.", "The remaining notes are on the crystal's structure and ground state.", "The crystal's structure is within 0.1 Å of space group Fm-3m.", "The crystal's relaxation began in space group Fm-3m with 10 atoms in the primitive cell, and didn't keep that symmetry.", "The pattern of the opposed spins is in doubt, since the order that was lowest in rougher runs seems to lack a change of structure by which the ground state gained.", "Against the structure on which the magnetic orders were first compared, the lowest one's relaxation strains the crystal by up to 1.2% and shifts atoms by up to 0.04 Å.", "In our tests on oxides of tetravalent or pentavalent Cr, so narrow a gap in r²SCAN with a U was typically a quarter of HSE06's. So it may be several times too narrow, though the only one that we could set against measurement was too wide."]}, "run_times": {"this_property": ["r²SCAN+U relaxation in a fixed cell, 5 runs (20 atoms, 150 k-points, spin-polarised): from 10 s (1 step) to 30 s (4 steps) on 16 vCPUs, summing to 80 s.", "r²SCAN+U single point with band energies, 3 runs (20 atoms, 150 k-points, spin-polarised): from 10 s (bands at 17 k-points) to 19 s (bands at 28 k-points) on 16 vCPUs, summing to 46 s.", "Together these used 34 vCPU-minutes."]}}